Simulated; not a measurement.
{"formula": "LuBiCl6", "space_group": "C2", "property": "lattice thermal conductivity", "of": {"temperature_K": 600}, "method": {"name": "the phonons' Boltzmann equation with three-phonon, four-phonon and isotope scattering, and wave-like tunnelling between branches, on forces from r²SCAN+rVV10", "program": "The DFT code, phono3py 4.13 and FourPhonon 1.3, with our own scripts for the force constants", "known_error": "In our tests near 300 K, some in PBEsol, crystals that were too anharmonic for this method or had imaginary modes came out at 0.3 to 4 times the measured value."}, "notes": ["The crystal is taken as perfectly ordered, and any mixing of its elements on one kind of site, as in a solid solution, would usually lower the conductivity, and greatly if their masses differ widely.", "An element's sites are numbered in the order in which the structure lists them.", "Wavevectors q are in the reciprocal axes of the conventional cell. After ≡ comes the shortest equivalent one.", "The vibrations are calculated without spin–orbit coupling, which can shift them with such heavy atoms.", "The remaining notes are on the crystal's structure and ground state.", "Without spin–orbit coupling, the gap in r²SCAN+rVV10 of a compound of Pb, Bi or Po can be far wider than the real one, as it is in PbTe and Bi₂Te₃.", "With spin–orbit coupling a gap in r²SCAN+rVV10 is usually too narrow, so it needn't be nearer the real one than the gap without."], "caution": "Some of these results are doubtful; see the notes after them.", "values": {"conductivity_W_per_m_K": null}, "structure": {"cell": {"a": 6.815, "b": 11.796, "c": 6.314, "beta": 110.92}, "sites": [["Lu", "2a", 0, 0, 0], ["Bi", "2a", 0, 0.6678, 0], ["Cl", "4c", 0.2274, 0.8414, 0.2543], ["Cl", "4c", 0.2332, 0.0051, 0.7546], ["Cl", "4c", 0.2467, 0.1542, 0.2491]], "relaxed_in": "r²SCAN+rVV10", "starting_structure": "a guess, made by putting other elements into another crystal's structure, and relaxing or resizing it with learned potentials"}, "ground_state": {"method": "r²SCAN+rVV10", "program": "dft", "energy_above_hull_meV_per_atom": 13, "magnetic_order": "none"}, "notes_on_the_results": {"notes": ["The conductivity isn't settled, since in displacements as large as thermal motion's at 600 K the cubic forces are 31.8% of the harmonic ones, and we trust force constants of the lattice at rest only up to 30%. The fitted force constants give no imaginary phonon.", "Its phonons' widths are on average 14.3% of their frequencies, where we trust this perturbation theory only up to 8%. Without four-phonon scattering, whose calculated rates are unsure once they are so high, the mean width would be 6.2%. Much of the heat would pass by tunnelling between modes, which this method overestimates in a crystal of weakly bound layers, chains or molecules. The solution itself came to 0.36 W/(m K), as a mean over directions. That and the figures below may be far off, and count as no values. In our tests, crystals that were too anharmonic mostly came out at 0.4 to 0.9 times their measured conductivities, but CuI at 4 times. The force constants were fitted to the forces in 178 randomly displaced supercells, with Born charges found by perturbation theory with r²SCAN.", "By direction, the solution came to 0.43 W/(m K) along a, 0.41 along b and 0.26 along c, and its principal values are 0.24, 0.41 and 0.43. The lowest lies 3° from the normal to a and b. The lowest isn't settled, since much of it is tunnelling between modes, which this method overestimates across weakly bound layers or chains.", "The heat capacity is 1.38 MJ/(m³ K). In displacements as large as classical thermal motion's, the cubic forces are 32% of the harmonic ones. The strongest bonds set that figure, which says little of a loosely held atom. Over all the modes, most of which carry little heat, the phonons' widths are on average 14.3% of their frequencies, and would be 6.2% without four-phonon scattering. Four-phonon collisions make 45% of the scattering of those that carry the heat.", "Half of the heat is carried by phonons below 23 cm⁻¹, and nine tenths below 97, in a spectrum that reaches 270 and whose widest gap runs from 117 to 158. Half is carried by free paths of over 2.3 nm, in modes that hold 1.8% of the heat capacity. Half is carried by phonons that are faster than 1.2 km/s, and half by those that live longer than 1.8 ps. These medians follow whichever modes still carry the heat, so more scattering can raise them.", "By frequency, in steps of 25 cm⁻¹ from zero, the shares of the heat are 53, 20, 9, 8, 1, 0, 1, 2 and 2%, with 4% above 225. By branch, counted from the lowest at each wavevector, the first 6 carry 21, 19, 25, 14, 1 and 1%, and the other 18 together 18%.", "These are the 8 modes with the largest shares of the heat on this mesh of 1,210 wavevectors, each with its number of equivalent wavevectors, its frequency, speed and lifetime, and their joint share: branch 3 at q = (1/11, 0, 0), ×2, 11 cm⁻¹, 2.4 km/s, 22 ps, 3.5%; branch 3 at q = (0, 1/5, 0), ×2, 15 cm⁻¹, 2.6 km/s, 12 ps, 3.0%; branch 3 at q = (1/11, 1/5, 0), ×4, 18 cm⁻¹, 2.4 km/s, 7.5 ps, 2.4%; branch 3 at q = (1/11, 0, −1/11), ×2, 13 cm⁻¹, 2.4 km/s, 11 ps, 2.0%; branch 3 at q = (0, 1/5, 1/11), ×4, 17 cm⁻¹, 2.3 km/s, 4.5 ps, 1.4%; branch 1 at q = (1/11, 0, 0), ×2, 4 cm⁻¹, 1.0 km/s, 46 ps, 1.3%; branch 3 at q = (1/11, 1/5, −1/11), ×4, 19 cm⁻¹, 2.3 km/s, 4.4 ps, 1.3%; branch 3 at q = (0, 0, 1/11), ×2, 10 cm⁻¹, 1.9 km/s, 11 ps, 1.2%. The modes nearest Γ also stand for the longer waves that the mesh misses, so their shares, and those of the lowest frequencies, depend on the mesh. The four-phonon rates are sampled at random, so the lifetime and share of a mode that is scattered mostly that way can be far off.", "It would be 47% higher without four-phonon scattering, the same with one isotope of each element, and the same by relaxation times. Tunnelling between modes gives 55% of it, or 0.20 W/(m K), which is left out of the shares of the heat above. Our own correction for the longest sound waves, which phono3py's mesh samples poorly, gives 5% of the conductivity. In grains of 100 nm, whose walls scatter every phonon, it is 0.35 W/(m K), or 97% as much. That includes 0.20 W/(m K) of tunnelling, which was calculated again with the walls' scattering added to the modes' widths. Of the heat in those grains, tunnelling aside, half is carried below 25 cm⁻¹ and nine tenths below 111, and the lowest three branches carry 63%. Tunnelling isn't calculated again for the mean values without four-phonon scattering and with one isotope of each element, but is held at 0.20 W/(m K).", "By the fitted force constants, the lowest optical mode at Γ is 32 cm⁻¹, with 52% of its kinetic energy on Cl (25% on Cl3 and 15% on Cl1), 34% on Bi and 14% on Lu; and the lowest mode of the waves that double the cell, at the zone-boundary point q = (1, 0, 0) ≡ (0, 1, 0), is 11 cm⁻¹, moving the atoms mostly along a, with 44% of its kinetic energy on Cl (25% on Cl3 and 16% on Cl2), 29% on Bi and 27% on Lu. Under 40 cm⁻¹ the fit can be off by tens of cm⁻¹, and can hide a weak instability. A mode can be low because its atoms are heavy, so these shares needn't show which atom is held most loosely.", "At 600 K its phonons are strongly damped. Heat then also shifts their frequencies, which is left out, and can change the value by a third or more.", "In its harmonic spectrum, by frozen waves, a mode at Γ or on the zone's boundary is too soft, beside the calculation's noise, to be sure of its frequency or that it's real."]}, "run_times": {"this_property": ["Drawing of randomly displaced supercells: 1 s on 4 vCPUs (AMD EPYC).", "r²SCAN+rVV10 single point, 76 runs: from 5 s (40 atoms, 4 k-points) to 24 s (32 atoms, 2×2×2 k-mesh) on 16 vCPUs, summing to 13 min.", "r²SCAN+rVV10 single point, 106 runs: from 10 s (24 atoms, 4 k-points) to 31 s (32 atoms, 4 k-points) on 4 vCPUs (Intel Xeon), summing to 37 min.", "r²SCAN DFPT permittivity and Born charges with their ground state (8 atoms, 36 k-points, further k-points of its own for the field's response): 13 s on 16 vCPUs (Intel Xeon).", "phono3py and FourPhonon, phonon Boltzmann transport with three-phonon scattering and randomly sampled four-phonon processes, after a fit of force constants to given forces (8 atoms, 1,210 three-phonon q-points): 7.1 min on 16 vCPUs (AMD EPYC).", "Together these used 8.0 vCPU-hours."]}}